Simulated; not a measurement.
{"formula": "Pt6Si5", "space_group": "P2_1/m", "property": "surface energy and work function", "of": {"face": "(1 0 -1)", "termination": "Pt (out of PtSi), with PtSi at 0.73 Å, Si (out of PtSi) at 2.00 Å and PtSi at 2.16 Å beneath it as cut"}, "method": {"name": "r²SCAN on a slab", "program": "dft", "known_error": "In our r²SCAN tests, work functions were 0.2 eV too low on average and up to 0.7 (37 faces of 16 crystals), and five elements' mean surface energies within 21% of measurement; compounds' are untested."}, "notes": ["The surface stress is rough: in our test on one face of a metal, it went from 0.8 to 1.9 N/m with the mesh and the thickness.", "The cut isn't flat, but goes round some atoms.", "The slab is bare and stoichiometric. A learned potential (PET-OMat) chose its cut and starting positions, from which r²SCAN relaxed it. A reconstruction may have been missed, and no other thickness was tried.", "The values leave out spin–orbit coupling."], "structure": {"cell": {"a": 6.187, "b": 3.522, "c": 15.468, "beta": 93.44}, "sites": [["Pt", "2e", 0.0078, 0.25, 0.2816], ["Pt", "2e", 0.1978, 0.25, 0.9987], ["Pt", "2e", 0.2805, 0.25, 0.8218], ["Pt", "2e", 0.3409, 0.25, 0.1737], ["Pt", "2e", 0.5285, 0.25, 0.577], ["Pt", "2e", 0.8517, 0.25, 0.4479], ["Si", "2e", 0.2221, 0.25, 0.4265], ["Si", "2e", 0.2314, 0.25, 0.6649], ["Si", "2e", 0.5648, 0.25, 0.9356], ["Si", "2e", 0.6845, 0.25, 0.7206], ["Si", "2e", 0.9458, 0.25, 0.1198]], "relaxed_in": "r²SCAN", "starting_structure": "a calculated one from the Materials Project", "slab": {"atoms": 44, "thickness_A": 11.7, "surface_cell": {"a": 3.52, "b": 16.31, "gamma": 90.0}}}, "values": {"surface_energy_J_per_m2": 1.67, "work_function_eV": 4.84, "tensile_surface_stress_averaged_over_directions_N_per_m": 2.4, "outer_atoms_move_out_from_slab_middle_A": {"Pt": -0.2}}, "ground_state": {"method": "r²SCAN", "program": "dft", "energy_above_hull_meV_per_atom": 0, "magnetic_order": "none"}, "notes_on_the_results": {"notes": ["The cut breaks 24.4 Pt–Pt (2.80 to 3.02 Å) and 17.4 Pt–Si (2.35 to 2.91 Å) bonds per nm², besides 3.5 Pt–Si (3.03 Å) contacts, for the two new faces together."]}, "run_times": {"this_property": ["The learned potential PET-OMat, first guess at the structure, which DFT may not use (22 atoms): 7 s on 4 vCPUs (AMD EPYC).", "The learned potential PET-OMat, screening and relaxations of candidate slabs, 4 runs: from 48 s (at most 112 atoms, 1 face) to 4.3 min (at most 112 atoms, 14 faces) on 16 vCPUs (AMD EPYC), summing to 8.9 min.", "r²SCAN relaxation in a fixed cell, 3 runs (cell with vacuum): from 17 s (22 atoms, 66 k-points, 5 steps) to 2.5 min (88 atoms, 18 k-points, 7 steps) on 16 vCPUs (AMD EPYC), summing to 3.6 min.", "r²SCAN single point, 6 runs: from 18 s (22 atoms, 144 k-points, cell with vacuum) to 1.9 min (88 atoms, 32 k-points, cell with vacuum) on 16 vCPUs (AMD EPYC), summing to 5.8 min.", "Together these used 4.9 vCPU-hours.", "These runs were for 3 cuts of its faces together."]}}